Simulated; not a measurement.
{"material": "amorphous SiO₂/largely crystalline HfO₂ with an oxide layer of 75% Y and 25% Sr", "family": "dipole layers between amorphous silica and largely crystalline hafnia", "design": {"dopant": "Sr", "codopant": "Y", "share": 75}, "added_cations_1e14_per_cm2": {"Sr": 1.81, "Y": 5.44}, "method": "Learned potentials made this structure. NEP89 quenched the two films, and PET-MAD relaxed them, and then, with every mass set to 25 u, melted the middle of the stack at 5000 K, held it at 3200 K for 4.5 ps, cooled it to 1400 K in 9 ps and then to 100 K, and relaxed it. r²SCAN at 500 eV (PAW, Γ point, dipole correction) then relaxed it for up to 12 steps, towards 0.12 eV/Å. Atoms tagged 0 stayed where the potentials put them, and those tagged 2 moved as one body. The undoped stacks' and crystalline oxides' values were calculated beforehand in the DFT code, with the same PAW files. A threshold shift is the vacuum step of a blank, which is the same stack with a layer of HfO₂, less this stack's.", "check_against_measurements": "This method missed its check: for six elements, differences between mean shifts were 0.32 V off, where 0.25 was allowed and predicting no change gives 0.44. That supports a large change's direction, and not its size. The other quantities are unchecked. Measured with Sr alone, in other stacks: the most negative of five caps of unknown dose (Kirsch et al., Applied Physics Letters, 2008), whose shifts were 0.25 to 0.6 V in size (Sivasubramani et al., VLSI Symposium 2007). Measured with Y alone, in other stacks: −0.14 V for 0.1 nm of its oxide, and −0.22 V for 0.7 nm (Zheng et al., IEEE Transactions on Electron Devices, 2022).", "limits": "There is no silicon channel, gate metal or fixed charge, and the layer was put at the interface by hand. The potentials have no explicit long-range electrostatics. PET-MAD's energies favour large dipoles more than r²SCAN's do, so it probably exaggerates differences between layers. The slab's free faces can set its gap. The melt's height is fixed by an assumed volume for each oxide, which the added thickness mostly repeats.", "note": "This is one small glass. Its step scatters from glass to glass by 0.6 to 1.2 V, depending on the layer, so only the mean of many is a prediction. A state's shares are as the DFT code divides it among the atoms, and another division would give other shares.", "zero_of_the_shifts": "The blank only adds HfO₂ to HfO₂, which should shift nothing, yet its vacuum step lies 0.26 ± 0.05 V from that of the stack with no layer, for an unknown cause. So the zero of these shifts is unsure by about that much, and those from the blank were mostly more negative than the measured ones.", "threshold_shift_of_all_cells_V": {"mean": -0.587, "standard_error": 0.08, "cells": 128, "mean_from_the_stack_with_no_layer": -0.322}, "r2SCAN": {"vacuum_step_hafnia_less_silica_eV": -1.621, "slab_gap_eV": 4.357, "highest_filled_state_shares": {"O": 0.93, "Si": 0.0, "Hf": 0.02, "Sr": 0.03, "Y": 0.03}, "lowest_empty_state_shares": {"O": 0.4, "Si": 0.0, "Hf": 0.6, "Sr": 0.0, "Y": 0.0}, "threshold_shift_V": 0.077, "largest_force_left_eV_per_angstrom": 0.076, "dopants": {"Sr": {"effective_coordination_number": 6.15, "oxygen_bond_angstrom": 2.561, "share_of_its_oxygens_on_Si": 0.75, "share_of_its_oxygens_on_Hf": 0.17}, "Y": {"effective_coordination_number": 5.37, "oxygen_bond_angstrom": 2.265, "share_of_its_oxygens_on_Si": 0.48, "share_of_its_oxygens_on_Hf": 0.48}}, "Si_O_Si_bridges": 42, "oxygens_on_one_Si": 12, "O_O_bonds": 0}, "structure_from_the_learned_potentials": {"cell_angstrom": [10.5, 10.5, 29.0], "elements": "O Si Si Si O O O Si O O O O O O O Si O O Si Si O O Si O O Si O O Si O Si O Si O Si O O O Si O O O O O Si Si O O O Si O O O O Si O O Si O O O O O Si O Si O Si Si Si O O O O O Hf O Hf O O Hf Hf Hf Hf Hf O O O Hf O O O O Hf O Hf O O O O O O O O O O O O O Hf O Hf Hf O Hf Hf O O O O Hf Hf O O O Hf O O Hf O Hf Hf Hf O O O Hf O O O O Hf O O Sr Y O O O Sr Y O Y O Y O Y O O O Y O O", "tags": "1110101001101010110001001000111010000111111011110110101010000101001110101111211111112121212222212212122212221221222111112111222111222211221221211111111111111111111", "positions_angstrom": [[1.116, 4.376, 15.179], [7.255, 8.391, 10.211], [9.588, 9.654, 14.575], [6.634, 8.382, 7.374], [1.974, 5.181, 11.592], [3.826, 2.789, 8.689], [9.773, 8.837, 13.104], [9.465, 2.589, 8.142], [0.504, 2.255, 7.678], [0.047, 8.772, 15.495], [8.218, 9.451, 10.958], [0.215, 10.23, 7.636], [6.022, 8.038, 11.143], [9.564, 5.928, 5.954], [5.349, 7.988, 13.754], [0.152, 10.073, 6.0], [10.069, 0.301, 18.227], [6.289, 2.689, 10.216], [8.408, 1.641, 5.705], [4.251, 2.934, 7.149], [5.741, 6.997, 7.376], [3.746, 5.0, 13.468], [5.97, 5.375, 7.297], [7.142, 5.053, 6.233], [4.434, 4.57, 10.76], [5.689, 0.572, 5.967], [8.088, 7.968, 6.831], [10.138, 7.206, 8.265], [4.558, 1.736, 15.373], [10.117, 5.087, 12.724], [5.228, 3.74, 9.598], [8.391, 1.663, 7.34], [3.188, 10.365, 13.103], [6.766, 9.087, 8.816], [2.854, 0.858, 6.013], [1.548, 0.157, 5.341], [4.211, 0.313, 5.297], [1.502, 1.054, 9.801], [9.776, 6.869, 9.792], [3.964, 0.918, 14.078], [7.861, 1.692, 12.133], [3.776, 6.99, 11.78], [4.582, 0.71, 16.624], [4.683, 4.481, 6.85], [9.698, 9.288, 11.549], [3.576, 5.376, 11.93], [7.835, 6.243, 13.497], [8.163, 7.048, 9.948], [3.076, 2.492, 6.088], [7.794, 2.708, 10.907], [10.332, 5.378, 10.174], [6.43, 4.784, 8.733], [2.371, 9.316, 14.007], [9.149, 4.119, 7.745], [8.467, 4.858, 13.022], [2.651, 0.53, 7.623], [10.442, 8.031, 10.776], [9.586, 7.378, 6.732], [9.504, 0.503, 5.306], [8.792, 3.213, 5.306], [6.974, 1.133, 5.116], [4.116, 9.601, 12.042], [6.045, 9.573, 6.461], [4.848, 8.132, 12.248], [5.433, 1.809, 7.004], [8.686, 4.574, 6.252], [2.175, 0.962, 12.348], [1.0, 1.335, 11.281], [0.5, 4.576, 11.432], [1.196, 0.878, 8.257], [0.616, 2.922, 11.51], [10.424, 8.464, 5.834], [4.816, 10.348, 19.696], [3.635, 3.017, 15.678], [1.387, 2.625, 20.248], [8.497, 6.613, 18.416], [10.206, 1.223, 22.068], [3.214, 3.969, 19.746], [4.983, 7.818, 20.138], [8.424, 2.642, 20.061], [1.345, 1.449, 18.364], [10.294, 4.086, 19.783], [10.157, 9.319, 19.713], [6.769, 9.275, 19.665], [6.706, 5.002, 23.457], [3.252, 8.097, 18.07], [4.957, 8.954, 23.821], [5.016, 2.623, 20.257], [4.957, 7.586, 22.351], [8.401, 3.824, 14.3], [3.202, 3.752, 21.871], [6.706, 6.47, 22.062], [10.209, 3.751, 21.874], [10.205, 5.0, 23.46], [3.204, 1.222, 22.066], [8.458, 1.48, 18.359], [4.953, 3.705, 23.822], [1.458, 8.951, 23.823], [6.755, 7.938, 18.085], [10.205, 6.47, 22.067], [1.658, 10.325, 19.554], [1.458, 3.704, 23.834], [1.455, 0.893, 23.884], [8.456, 0.897, 23.882], [3.204, 2.423, 18.416], [8.452, 6.149, 23.88], [6.713, 3.749, 21.874], [4.957, 0.895, 23.876], [3.237, 5.369, 18.044], [4.956, 2.336, 22.35], [6.713, 8.999, 21.868], [5.05, 1.411, 18.453], [1.455, 7.585, 22.348], [1.455, 6.147, 23.881], [8.456, 7.588, 22.349], [1.485, 6.64, 18.344], [7.985, 9.576, 14.884], [1.523, 5.163, 19.89], [8.407, 2.482, 16.537], [1.528, 7.818, 20.169], [10.206, 10.248, 23.454], [3.239, 9.074, 19.826], [8.447, 10.375, 20.035], [6.723, 5.409, 18.285], [3.208, 6.471, 22.066], [6.708, 10.251, 23.453], [10.208, 9.0, 21.867], [1.755, 0.75, 16.584], [6.681, 4.059, 19.818], [8.424, 7.874, 20.148], [1.455, 2.338, 22.357], [8.458, 2.34, 22.355], [3.205, 10.247, 23.453], [8.461, 3.705, 23.832], [8.53, 5.176, 19.917], [4.906, 5.156, 19.919], [3.205, 5.0, 23.458], [6.709, 1.222, 22.063], [7.975, 4.206, 11.606], [4.958, 6.147, 23.884], [8.459, 8.954, 23.824], [5.013, 6.554, 18.348], [3.205, 8.999, 21.866], [6.824, 0.313, 18.219], [0.841, 7.014, 13.855], [6.689, 4.192, 16.264], [6.019, 2.344, 15.052], [8.296, 5.922, 16.369], [1.815, 6.883, 16.272], [1.534, 2.111, 14.565], [7.92, 1.566, 14.275], [10.232, 7.938, 18.264], [9.844, 4.236, 16.259], [9.969, 0.72, 14.411], [6.96, 7.497, 15.041], [10.292, 5.447, 18.095], [2.088, 9.16, 16.159], [5.278, 6.058, 16.246], [10.337, 0.257, 11.482], [10.402, 2.892, 18.124], [3.195, 5.139, 15.611], [6.399, 2.914, 18.125], [8.979, 2.46, 9.729]]}, "structure_after_r2SCAN": {"cell_angstrom": [10.5, 10.5, 29.0], "elements": "O Si Si Si O O O Si O O O O O O O Si O O Si Si O O Si O O Si O O Si O Si O Si O Si O O O Si O O O O O Si Si O O O Si O O O O Si O O Si O O O O O Si O Si O Si Si Si O O O O O Hf O Hf O O Hf Hf Hf Hf Hf O O O Hf O O O O Hf O Hf O O O O O O O O O O O O O Hf O Hf Hf O Hf Hf O O O O Hf Hf O O O Hf O O Hf O Hf Hf Hf O O O Hf O O O O Hf O O Sr Y O O O Sr Y O Y O Y O Y O O O Y O O", "tags": "1110101001101010110001001000111010000111111011110110101010000101001110101111211111112121212222212212122212221221222111112111222111222211221221211111111111111111111", "positions_angstrom": [[1.258, 4.278, 14.96], [7.22, 8.272, 10.173], [9.728, 9.545, 14.52], [6.634, 8.382, 7.374], [1.976, 5.053, 11.577], [3.826, 2.789, 8.689], [9.874, 8.716, 13.064], [9.465, 2.589, 8.142], [0.504, 2.255, 7.678], [0.213, 8.669, 15.413], [8.147, 9.255, 11.062], [0.215, 10.23, 7.636], [5.938, 7.809, 10.989], [9.564, 5.928, 5.954], [5.41, 7.983, 13.639], [0.152, 10.073, 6.0], [10.291, 0.146, 18.025], [6.288, 2.641, 10.159], [8.408, 1.641, 5.705], [4.251, 2.934, 7.149], [5.741, 6.997, 7.376], [3.868, 4.858, 13.36], [5.97, 5.375, 7.297], [7.142, 5.053, 6.233], [4.451, 4.575, 10.676], [5.689, 0.572, 5.967], [8.088, 7.968, 6.831], [10.138, 7.206, 8.265], [4.674, 1.598, 15.188], [10.107, 5.053, 12.656], [5.248, 3.717, 9.554], [8.391, 1.663, 7.34], [3.24, 10.25, 12.953], [6.766, 9.087, 8.816], [2.854, 0.858, 6.013], [1.548, 0.157, 5.341], [4.211, 0.313, 5.297], [1.508, 1.053, 9.789], [9.756, 6.763, 9.752], [4.038, 0.818, 13.89], [7.887, 1.608, 12.045], [3.679, 6.928, 11.809], [4.77, 0.534, 16.407], [4.683, 4.481, 6.85], [9.681, 9.152, 11.521], [3.587, 5.295, 11.864], [7.785, 6.159, 13.403], [8.141, 6.947, 9.866], [3.076, 2.492, 6.088], [7.79, 2.65, 10.852], [10.343, 5.274, 10.12], [6.43, 4.784, 8.733], [2.492, 9.158, 13.864], [9.149, 4.119, 7.745], [8.464, 4.801, 12.934], [2.651, 0.53, 7.623], [10.417, 7.894, 10.759], [9.586, 7.378, 6.732], [9.504, 0.503, 5.306], [8.792, 3.213, 5.306], [6.974, 1.133, 5.116], [4.157, 9.52, 11.862], [6.045, 9.573, 6.461], [4.838, 8.043, 12.149], [5.433, 1.809, 7.004], [8.686, 4.574, 6.252], [2.142, 0.805, 12.274], [0.945, 1.231, 11.256], [0.49, 4.475, 11.397], [1.196, 0.878, 8.257], [0.576, 2.818, 11.543], [10.424, 8.464, 5.834], [5.034, 10.178, 19.46], [3.746, 2.861, 15.532], [1.6, 2.448, 20.018], [8.708, 6.449, 18.192], [10.438, 1.043, 21.832], [3.427, 3.8, 19.525], [5.215, 7.647, 19.915], [8.655, 2.467, 19.825], [1.559, 1.292, 18.156], [10.501, 3.908, 19.55], [10.376, 9.159, 19.49], [6.98, 9.108, 19.426], [6.938, 4.822, 23.22], [3.494, 7.925, 17.85], [5.189, 8.774, 23.585], [5.253, 2.443, 20.028], [5.19, 7.406, 22.115], [8.439, 3.74, 14.187], [3.434, 3.571, 21.635], [6.938, 6.29, 21.826], [10.441, 3.571, 21.638], [10.438, 4.82, 23.223], [3.436, 1.042, 21.829], [8.674, 1.313, 18.122], [5.185, 3.524, 23.585], [1.691, 8.77, 23.586], [6.951, 7.79, 17.826], [10.437, 6.29, 21.83], [1.891, 10.143, 19.306], [1.69, 3.524, 23.597], [1.687, 0.713, 23.647], [8.688, 0.717, 23.646], [3.427, 2.252, 18.215], [8.684, 5.968, 23.644], [6.945, 3.569, 21.637], [5.189, 0.715, 23.639], [3.435, 5.199, 17.852], [5.188, 2.156, 22.114], [6.945, 8.819, 21.632], [5.272, 1.247, 18.225], [1.687, 7.405, 22.112], [1.687, 5.967, 23.644], [8.689, 7.407, 22.112], [1.686, 6.47, 18.154], [8.13, 9.489, 14.849], [1.727, 4.985, 19.683], [8.595, 2.33, 16.323], [1.772, 7.64, 19.948], [10.438, 10.067, 23.218], [3.468, 8.909, 19.599], [8.66, 10.201, 19.806], [6.932, 5.26, 18.079], [3.44, 6.291, 21.83], [6.94, 10.07, 23.216], [10.44, 8.82, 21.631], [1.969, 0.606, 16.384], [6.895, 3.886, 19.584], [8.628, 7.707, 19.91], [1.687, 2.158, 22.121], [8.69, 2.16, 22.119], [3.437, 10.067, 23.216], [8.693, 3.525, 23.596], [8.746, 5.001, 19.69], [5.118, 4.98, 19.705], [3.437, 4.819, 23.221], [6.942, 1.041, 21.827], [7.964, 4.148, 11.533], [5.19, 5.967, 23.647], [8.691, 8.774, 23.588], [5.213, 6.391, 18.15], [3.437, 8.819, 21.63], [7.04, 0.153, 17.999], [1.024, 6.923, 13.691], [6.848, 4.076, 16.026], [6.129, 2.221, 14.874], [8.487, 5.815, 16.176], [1.992, 6.735, 16.091], [1.659, 1.996, 14.431], [8.042, 1.418, 14.162], [10.462, 7.779, 18.062], [9.999, 4.119, 16.037], [10.108, 0.601, 14.286], [7.01, 7.441, 14.958], [10.496, 5.286, 17.883], [2.266, 9.008, 16.019], [5.444, 5.918, 16.058], [10.291, 0.128, 11.351], [10.626, 2.737, 17.872], [3.334, 4.989, 15.463], [6.6, 2.759, 17.89], [9.0, 2.434, 9.712]]}, "run_times": ["melt and quench of 2 cells with the learned potential PET-MAD, 64 runs (163 atoms): 2,223 to 6,086 s each on 4 vCPUs (AMD EPYC, Intel Xeon).", "r²SCAN relaxation, 128 runs (163 atoms): 107 to 1,267 s each on 16 vCPUs (AMD EPYC, Intel Xeon).", "HSE06 single point, 4 runs (163 atoms): 440 to 743 s each on 16 vCPUs (AMD EPYC)."]}